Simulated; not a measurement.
{"material": "amorphous Hf₇₁Al₂₂Ti₇ oxide", "family": "amorphous high-κ oxides", "design": {"base": "Hf", "second": "Al", "second_percent": 22, "third": "Ti", "third_percent": 7, "fourth": null, "fourth_percent": 0, "nitrogen": 0}, "nominal_atomic_percent": {"Al": 7.61, "Hf": 24.57, "O": 65.4, "Ti": 2.42}, "method": "One cell of this glass, which learned potentials quenched from the melt and DFT then relaxed. One cell's values scatter about the glass's. Springs kept the hot anions from pairing. So fast a quench leaves more disorder than a real glass has, and the composition may really crystallise or unmix. VASP then calculated the cells in r²SCAN+rVV10 at one k-point, without spin. A cell counts as relaxed if no force is over 0.15 eV/Å. A learned potential proposes how the ions follow a strain or a field, and directions in which it slides are pinned. That can leave one cell's modulus a fifth too high. The moduli are Voigt's averages, an upper bound. Neighbours are counted within 1.32 times the cation's usual distance to its three nearest anions, and their means are over the cations. The mean bond length averages each kind of bond's median. The formation energy is from the elements' crystals and molecules, whose runs had their own cutoff and k-meshes, with no correction. The electrons' responses are plain r²SCAN's. The spectrum is of independent electrons on a finer mesh, with the empty bands raised by HSE06's shift. Tauc's line is fitted where α is 30,000 to 200,000 per cm, and no gap is given where it ends well below the cells' lowest transitions. The index is at 633 nm, from ε∞ in a finite field, with that spectrum's dispersion.", "check_against_measurements": {"summary": "Against measurements on dense films and bulk glasses of oxides and oxynitrides, this method's mean error, and its root-mean-square error in a change, were: density 1% low and 5% (45 cases); Young's modulus 18% low and 21% (29 cases); index 1% high and 3% (34 cases); dielectric constant κ 3% low and 37% (76 cases); Tauc gap 13% low and 23% (31 cases, and 1 with no value). Over amorphous materials of all sorts, they were 1% high and 2% for 50 bond lengths, and 1% high and 13% for 53 coordination numbers. No formation energy or thermal conductivity was compared.", "properties": {"density": {"bar": "met", "least_change_taken_as_resolved": "12%"}, "Young's modulus": {"bar": "missed, with an error in a change of 21% (23% among films), against a bar of 11% and 64% for predicting no change", "least_change_taken_as_resolved": "26%"}, "refractive index": {"bar": "missed, with an error in a change of 4.1% among films, against a bar of 3.5% and 19% for predicting no change", "least_change_taken_as_resolved": "7%"}, "dielectric constant κ": {"bar": "missed, with an error in a change of 37% (45% among films), against a bar of 15% and 90% for predicting no change", "least_change_taken_as_resolved": "57%"}, "Tauc gap": {"bar": "missed, with an error in a change of 23%, against a bar of 9% and 39% for predicting no change", "least_change_taken_as_resolved": "26%"}, "mean bond length": {"bar": "missed, with an error in a change of 2.7% among films, against a bar of 2% and 22% for predicting no change", "least_change_taken_as_resolved": "4%"}, "mean coordination number": {"bar": "missed, with an error in a change of 13% (15% among films), against a bar of 10% and 69% for predicting no change", "least_change_taken_as_resolved": "17%"}}}, "atoms_in_the_cell": {"Al": 8, "Hf": 24, "O": 66, "Ti": 3}, "density_g_per_cm3": 7.86, "youngs_modulus_gpa": 124.587, "mean_coordination": 5.8, "mean_bond_length_angstrom": 2.023, "formation_energy_ev_per_atom": -3.579, "bulk_modulus_gpa": 133.763, "shear_modulus_gpa": 46.323, "failures": [], "structure_from_the_learned_potential": {"cubic_cell_side_angstrom": 10.648, "positions_angstrom": {"Al": [[5.783, 10.051, 9.63], [0.556, 10.57, 3.166], [9.558, 2.854, 8.808], [2.015, 6.477, 0.715], [6.125, 7.135, 10.17], [4.785, 0.137, 4.534], [10.501, 5.707, 2.942], [2.541, 3.844, 2.627]], "Hf": [[6.776, 2.722, 0.027], [4.918, 3.123, 4.812], [7.857, 4.743, 3.585], [4.936, 6.215, 4.822], [1.578, 3.416, 9.996], [9.219, 5.602, 0.282], [1.683, 5.402, 5.222], [3.471, 0.867, 1.376], [5.564, 8.955, 2.277], [8.784, 0.125, 0.38], [4.102, 8.655, 7.339], [8.584, 8.232, 8.615], [2.043, 0.621, 5.58], [7.095, 3.1, 7.116], [7.687, 0.783, 3.397], [10.403, 2.661, 2.748], [2.498, 8.162, 3.702], [4.25, 1.687, 8.43], [1.429, 7.114, 8.393], [9.732, 5.599, 6.773], [7.339, 8.228, 5.488], [1.074, 0.139, 8.546], [4.37, 5.012, 8.328], [5.178, 5.091, 1.342]], "O": [[6.933, 6.495, 4.417], [5.357, 2.13, 6.706], [3.624, 1.595, 4.939], [2.118, 9.037, 7.914], [0.12, 8.908, 2.586], [5.476, 7.654, 6.191], [9.556, 8.709, 0.506], [1.326, 3.03, 1.322], [7.273, 1.338, 1.406], [3.767, 9.812, 5.664], [0.983, 4.244, 3.518], [8.851, 8.453, 4.227], [8.672, 1.951, 10.063], [8.75, 6.543, 2.311], [1.449, 9.706, 4.473], [4.978, 3.285, 0.636], [3.12, 5.245, 1.62], [3.4, 6.736, 7.915], [3.192, 3.491, 8.589], [3.056, 6.954, 5.314], [0.224, 0.004, 10.425], [5.684, 4.607, 3.301], [5.005, 5.804, 10.05], [1.486, 7.998, 10.203], [7.564, 9.761, 9.797], [6.283, 9.689, 4.239], [0.299, 0.551, 6.668], [8.51, 2.674, 3.553], [7.29, 4.601, 0.854], [8.267, 7.052, 6.934], [9.484, 5.354, 4.672], [7.817, 6.802, 9.937], [5.879, 1.251, 9.598], [2.399, 7.94, 1.718], [10.013, 9.58, 8.208], [4.058, 10.21, 2.987], [7.614, 9.604, 2.057], [4.952, 10.045, 0.631], [10.072, 6.644, 8.833], [4.628, 10.335, 8.275], [0.719, 4.352, 6.579], [8.779, 0.326, 5.012], [10.206, 4.107, 10.019], [0.851, 1.498, 4.027], [5.943, 1.514, 4.038], [1.746, 10.618, 1.784], [8.747, 4.161, 7.838], [3.574, 2.423, 2.572], [8.525, 1.705, 7.505], [4.852, 4.774, 6.36], [1.041, 6.732, 3.798], [2.004, 5.478, 9.796], [5.592, 8.295, 9.018], [5.905, 7.236, 1.258], [7.028, 3.813, 5.302], [9.487, 4.372, 2.129], [2.871, 1.414, 10.126], [4.499, 7.59, 3.375], [7.734, 9.504, 7.065], [0.679, 6.855, 6.531], [0.347, 6.145, 1.227], [3.355, 4.471, 4.316], [0.532, 2.174, 8.792], [2.604, 1.031, 7.466], [9.741, 0.695, 2.284], [6.085, 3.753, 8.73]], "Ti": [[8.997, 8.339, 2.467], [9.112, 0.139, 6.741], [0.792, 9.124, 0.797]]}}, "structure_relaxed_by_dft": {"cubic_cell_side_angstrom": 10.638, "positions_angstrom": {"Al": [[5.772, 10.037, 9.608], [0.565, 10.568, 3.16], [9.555, 2.852, 8.799], [2.016, 6.471, 0.712], [6.111, 7.123, 10.165], [4.783, 0.151, 4.537], [10.488, 5.7, 2.946], [2.528, 3.85, 2.64]], "Hf": [[6.771, 2.712, 0.022], [4.9, 3.125, 4.786], [7.848, 4.735, 3.591], [4.932, 6.216, 4.807], [1.584, 3.401, 9.98], [9.215, 5.602, 0.281], [1.674, 5.412, 5.233], [3.484, 0.896, 1.385], [5.55, 8.954, 2.266], [8.781, 0.122, 0.374], [4.089, 8.632, 7.322], [8.562, 8.228, 8.615], [2.037, 0.618, 5.574], [7.093, 3.073, 7.1], [7.677, 0.781, 3.388], [10.395, 2.66, 2.743], [2.488, 8.156, 3.703], [4.246, 1.679, 8.416], [1.423, 7.101, 8.382], [9.705, 5.6, 6.78], [7.332, 8.226, 5.48], [1.079, 0.132, 8.541], [4.38, 4.996, 8.304], [5.17, 5.077, 1.333]], "O": [[6.932, 6.497, 4.41], [5.352, 2.116, 6.698], [3.62, 1.596, 4.946], [2.107, 9.018, 7.892], [0.137, 8.902, 2.584], [5.475, 7.646, 6.181], [9.557, 8.699, 0.501], [1.336, 3.028, 1.327], [7.265, 1.325, 1.398], [3.76, 9.797, 5.648], [0.971, 4.238, 3.53], [8.862, 8.451, 4.229], [8.664, 1.95, 10.052], [8.743, 6.542, 2.316], [1.44, 9.697, 4.469], [4.96, 3.26, 0.622], [3.116, 5.242, 1.625], [3.393, 6.717, 7.903], [3.192, 3.489, 8.576], [3.049, 6.96, 5.319], [0.228, 0.007, 10.421], [5.677, 4.615, 3.297], [5.003, 5.785, 10.035], [1.493, 7.996, 10.189], [7.55, 9.748, 9.794], [6.276, 9.68, 4.233], [0.3, 0.526, 6.663], [8.497, 2.667, 3.534], [7.277, 4.588, 0.861], [8.25, 7.047, 6.931], [9.479, 5.347, 4.677], [7.805, 6.801, 9.945], [5.889, 1.24, 9.57], [2.409, 7.934, 1.712], [9.994, 9.573, 8.219], [4.063, 10.228, 2.984], [7.606, 9.585, 2.052], [4.939, 10.04, 0.619], [10.056, 6.633, 8.828], [4.6, 10.315, 8.271], [0.727, 4.366, 6.62], [8.773, 0.337, 5.006], [10.202, 4.101, 10.012], [0.856, 1.503, 4.024], [5.942, 1.518, 4.036], [1.758, 10.625, 1.785], [8.73, 4.151, 7.834], [3.594, 2.449, 2.6], [8.528, 1.693, 7.508], [4.853, 4.76, 6.336], [1.038, 6.724, 3.792], [1.996, 5.474, 9.793], [5.595, 8.274, 8.994], [5.883, 7.225, 1.26], [7.033, 3.807, 5.295], [9.482, 4.372, 2.123], [2.867, 1.426, 10.123], [4.485, 7.594, 3.372], [7.721, 9.498, 7.062], [0.661, 6.856, 6.517], [0.346, 6.154, 1.231], [3.34, 4.484, 4.312], [0.531, 2.157, 8.785], [2.597, 1.033, 7.462], [9.734, 0.686, 2.276], [6.084, 3.745, 8.715]], "Ti": [[8.996, 8.333, 2.466], [9.108, 0.133, 6.734], [0.802, 9.118, 0.797]]}}, "run_times": ["melt and quench on the learned potential PET-MAD-S 1.6 (with VASP's single points, to correct its pressure), 6 runs (96 to 104 atoms): 5,629 to 7,741 s each on 4 vCPUs (AMD EPYC).", "r²SCAN+rVV10 relaxation in VASP, 6 runs (96 to 104 atoms): 406 to 1,064 s each on 16 vCPUs (AMD EPYC, Intel Xeon).", "r²SCAN response to a field in VASP, 4 runs (101 to 104 atoms): 864 to 2,070 s each on 16 vCPUs (AMD EPYC, Intel Xeon).", "r²SCAN+rVV10 force constants in VASP, 4 runs (101 to 104 atoms): 651 to 1,044 s each on 16 vCPUs (AMD EPYC).", "r²SCAN+rVV10 elastic constants in VASP, 5 runs (96 to 104 atoms): 1,457 to 1,765 s each on 16 vCPUs (AMD EPYC).", "HSE06 levels in VASP, 4 runs (101 to 104 atoms): 242 to 286 s each on 16 vCPUs (AMD EPYC, Intel Xeon).", "r²SCAN optical spectrum in VASP, 4 runs (101 to 104 atoms): 586 to 1,066 s each on 16 vCPUs (AMD EPYC, Intel Xeon).", "r²SCAN+rVV10 elastic constants in VASP, with no result: 1,363 s on 16 vCPUs (Intel Xeon)."]}